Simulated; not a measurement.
{"formula": "CaAl2", "space_group": "Fd-3m", "property": "relaxed structure and ground state", "method": {"name": "revPBE+D3", "program": "dft", "in_general": "The crystal is relaxed with density functional theory in a plane-wave PAW code, using revPBE+D3, with spin. That is revPBE, a GGA functional, with the D3(BJ) correction for dispersion forces. DFT starts from a learned potential's guess (PET-MAD or PET-OMat) where that lies near the starting structure, and from the starting structure too where the guess goes far. A few collinear magnetic orders are tried wherever a moment survives, and the relaxation keeps the starting symmetry unless such an order lowers it. All this is at 0 K, for perfectly ordered crystals, without zero-point energy, spin–orbit coupling or a Hubbard U."}, "values": {"volume_Å3_per_atom": 20.21, "density_g_per_cm3": 2.58, "formation_energy_eV_per_atom": -0.335, "band_gap_eV": 0.0, "magnetic_order": "none"}, "structure": {"origin_choice": 2, "cell": {"a": 7.857}, "sites": [["Ca", "8a", 0.125, 0.125, 0.125], ["Al", "16d", 0.5, 0.5, 0.5]], "relaxed_in": "revPBE+D3", "starting_structure": "a measured one from the Crystallography Open Database", "before_relaxation": {"space_group": "Fd-3m", "origin_choice": 2, "cell": {"a": 8.02}, "sites": [["Ca", "8a", 0.125, 0.125, 0.125], ["Al", "16d", 0.5, 0.5, 0.5]]}}, "measured": ["Measured at an unlisted temperature: a = 8.020 Å (Zeitschrift für Kristallographie 100, 540, 1939; COD 1010450). Cells that old were often given in kX units, and so may be 0.2% too short. The relaxed volume is 6.0% smaller."], "notes_on_the_results": {"notes": ["Relaxed CaAl₂: space group Fd-3m, 6 atoms in the primitive cell, 20.21 Å³ per atom, 2.58 g/cm³", "Neighbours: Ca has 12 Al at 3.26 Å and 4 Ca at 3.40 Å. Al has 6 Al at 2.78 Å and 6 Ca at 3.26 Å [icosahedron].", "Formation energy: −0.335 eV per atom, from fcc Ca (space group Fm-3m) and fcc Al (space group Fm-3m).", "Magnetism: no moments. No lower state came from starting with parallel or opposed spins.", "Band gap (revPBE+D3): none, so it is a metal. The density of states at the Fermi level, averaged over about 0.1 eV, is 0.44 per eV per atom."]}, "run_times": {"this_calculation": ["revPBE+D3 single point, 11 runs: from 1 s (6 atoms, 7×7×7 k-mesh, light settings) to 14 s (12 atoms, 256 k-points, spin-polarised, light settings) on 4 vCPUs, summing to 45 s.", "revPBE+D3 relaxation (6 atoms, 7×7×7 k-mesh, 5 steps): 6 s on 4 vCPUs (AMD EPYC).", "revPBE+D3 single point with band energies (6 atoms, 7×7×7 k-mesh, bands at 72 k-points): 4 s on 4 vCPUs (Intel Xeon).", "s-dftd3, D3 dispersion energies at several volumes (6 atoms): 1 s on 4 vCPUs (AMD EPYC).", "Together these used 3.7 vCPU-minutes."]}}